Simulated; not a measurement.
{"film": "amorphous In–Ga–Zn oxide (In:Ga:Zn = 5:1:6)", "defect": "one added H", "method": "Plane-wave PAW DFT in VASP 6.6.1, with the potentials In_d, Ga_d_GW, Zn, O and H, at 450 eV, in a periodic amorphous cell of about 72 metal atoms, made self-consistent at the one k-point (¼, ¼, ¼). Each run begins with a rough one in PBEsol, which in a charged cell gives a BRMIX warning, as it starts from neutral atoms. Every run is a single point at a structure that r²SCAN relaxed in our DFT code, in a cell that a learned potential had quenched. A defect's structure is a minimum from a search about one site. It needn't be the lowest there, nor its charge the stable one. The cell has one defect for about 100 O, and a uniform background cancels any charge. Its O are matched to the perfect film's by the least movement, which also names any vacant site, and a distance from the defect is from the nearest of that site and its H. r²SCAN and LAK are meta-GGAs, and HSE06 is a screened hybrid. A shift is a core electron's binding energy, as XPS sees it, less its element's mean in the perfect cell. An initial-state shift has no hole, and is that of the depth of r²SCAN's 1s level, for the metals too. A shift with the hole comes from the cost in total energy of taking an electron from one atom's O 1s, In 3d, Ga 2p or Zn 2p shell and out of the cell, while the valence electrons relax, without spin, and the atoms and the other core electrons are held. That cost less the 1s level's depth is set against its mean over eight O, or two atoms of that metal, drawn at random from the perfect cell, and the difference is added to the initial-state shift. A defect's cell is aligned with the perfect one on the levels of the half of the atoms that lie furthest from the defect. The atoms described are any hydroxyl's O, the nearest metal to any H on metal and, where electrons are trapped, the nearby metal or pair of metals whose spheres gain most s electrons in r²SCAN. Beside an H, those must also match the metals that hold the electrons in our DFT code. If that leaves no O or no metal, the most changed one is added, which is that within 4 Å whose 1s level the defect moves most, up or down. In, Ga and Zn count as bonded to O within 2.65, 2.35 and 2.5 Å, and to H within 2.45, 2.2 and 2.25, and H to O within 1.3.", "film's_making": "The film is modelled by 7 cubic, periodic and stoichiometric cells of 162 atoms, with no surface and no hydrogen of their own. A learned potential cooled each from a melt, at 10 K/ps from 1,900 to 700 K, at no pressure. 1 more of this film's cells was dropped for beginning to crystallise. r²SCAN relaxed the cells to zero pressure, though a cube keeps a shear stress of about 1 GPa, and aged them: it put a vacancy (neutral, and +2) or a proton at each O, or a hydride beside each metal atom, relaxed, undid that and relaxed again, and kept any form that was over 0.04 eV lower with no O–O or metal–metal bond. A wider search can still find lower ones. A sputtered or ALD film isn't made so, and its structure may differ.", "known_errors": "An initial-state shift can have the wrong sign beside a defect: in our first 450 or so defects, r²SCAN's hole added 0.4 to 1.0 eV at a hydroxyl, and took 0.3 to 1.0 eV from a metal with trapped electrons, 0.2 ± 0.1 from a hydride's metal and 0.1 ± 0.2 from an O beside a vacancy. Beside a charged defect that was alone, with no free carriers, the shifts would be roughly 0.2 eV higher for each positive charge and lower for each negative one, which can be 100% of them, and that isn't added. The few drawn atoms leave the zero of the shifts with a hole unsure by about 0.04 eV, or 8% of a shift of 0.5 eV. In five defects' cells, a cutoff of 600 eV or four k-points moved r²SCAN's shifts by at most 0.01 eV, or 2% of their mean size. Between gases, such shifts were within about 5% of those of PySCF with all electrons, though each metal had only two or three gases. No larger cell was tried, and no second code has repeated a film.", "lab_check": "Against hydroxyls' measured O 1s shifts in eight crystalline hydroxides and oxyhydroxides, r²SCAN's were 14% (0.16 eV) off on average, mostly too small, which passes our bar of 25%. LAK's and HSE06's were 12% off. In amorphous InGaZnO₄, ZnGa₂O₄ and ZnAl₂O₄, seven separations of O 1s from a metal's line, less the same in that metal's own oxide, were 92% (0.23 eV) off in r²SCAN, which misses that bar, though the sources themselves scatter by 0.1 to 0.3 eV. The shifts of metal–metal bonds in GaSe and InSe had the right sign and were 33% too small, but are too few for a test. No shift at a vacancy or a hydride was checked.", "series": "XPS shifts: added H atoms in amorphous In–Ga–Zn oxide (In:Ga:Zn = 5:1:6)", "cell": {"name": "cell 6, site 120", "atoms_with_no_defect": "In30 Ga6 Zn36 O90", "side_Å": 12.75, "film's_density_g/cm³": 6.14}, "charge": "−1", "hydrogen_is": "a hydroxyl", "atoms_within_4_Å_of_the_defect_or_described_below,_by_their_numbers_in_this_cell,_xyz_in_Å": "H 162: 0.00 0.00 0.00; O 148: 0.92 -0.29 0.06; O 85: -1.59 1.27 0.46; O 120: -1.20 -2.36 -0.18; Zn 46: 2.33 1.23 0.48; In 23: 1.79 -0.72 -1.85; Ga 34: -0.64 2.73 0.01; Zn 55: -1.78 0.24 2.16; O 125: 1.02 2.62 0.80; O 77: -0.63 -1.09 2.88; Zn 37: -0.82 -2.62 1.78; In 12: -0.03 1.07 -3.10; O 106: 2.74 -0.25 2.05; O 87: -2.92 -0.52 -1.72; Zn 48: 1.20 -0.36 3.25; In 4: -1.53 -2.24 -2.20; O 132: -0.35 2.99 -1.83; O 155: 3.22 0.75 -1.28; O 73: 2.75 -2.25 -0.49; In 0: -3.50 1.00 -0.28; In 10: 0.78 -3.57 -0.45; O 100: 0.70 -2.73 -2.40; Zn 42: -3.16 -2.08 0.50; O 153: -3.50 -0.42 1.49", "about_this_form": ["In r²SCAN this form's highest filled level lies over the conduction edge or within 0.3 eV of it, so in a larger cell the band may take its electrons.", "Its H is bonded as at charge +1, and metals nearby trap the two further electrons. Except in Ga-rich films with no In, such forms nearly always lie over their site's form at +1 in HSE06, even with the Fermi level at the conduction edge."], "atoms": [{"line": "O 1s of atom 148", "is": "a hydroxyl's O", "neighbours_(and_how_many_O_each_metal_has)": "Zn at 2.11 Å (5 O), In at 2.15 Å (5 O); H at 0.968 Å", "from_the_defect_Å": 0.97, "in_the_perfect_film": "In at 2.03 Å (5 O), In at 2.05 Å (5 O), In at 2.24 Å (6 O)", "moved_from_there_Å": 2.1, "initial-state_shift_in_r²SCAN_eV": -0.5, "of_which_the_change_from_the_perfect_film_eV": -0.23, "shift_with_the_hole_eV": {"r²SCAN": 0.04, "LAK": 0.15, "HSE06": -0.04}}, {"line": "In 3d of atom 12", "is": "a metal with a share of the trapped electrons", "neighbours": "O at 2.13, 2.24, 2.32 and 2.38 Å; nearest metal In at 2.84 Å", "from_the_defect_Å": 3.28, "in_the_perfect_film": "O at 2.03, 2.06, 2.12, 2.24 and 2.25 Å; nearest metal Zn at 2.98 Å", "moved_from_there_Å": 0.27, "s_electrons_gained_in_r²SCAN": 0.19, "initial-state_shift_in_r²SCAN_eV": 0.2, "of_which_the_change_from_the_perfect_film_eV": 0.14, "shift_with_the_hole_eV": {"r²SCAN": -0.48, "LAK": -0.47, "HSE06": -0.54}}], "other_atoms_within_4_Å": {"columns": "the atom (and its neighbours), its distance from the defect in Å, its initial-state shift in r²SCAN, and the change in that from the perfect film, in eV", "rows": ["O 85 (InGaZn) 2.08 -0.07 0.21", "O 120 (In2Zn2) 2.65 -0.28 0.06", "Zn 46 (5 O, was 4 O) 2.68 -0.38 -0.37", "In 23 (5 O) 2.68 -0.07 -0.18", "Ga 34 (4 O) 2.80 0.00 0.01", "Zn 55 (4 O) 2.81 -0.36 0.13", "O 125 (GaZn2) 2.93 -0.36 -0.18", "O 77 (Zn4) 3.14 0.02 0.06", "Zn 37 (4 O) 3.27 0.03 0.09", "O 106 (GaZn3, was GaZn2) 3.43 0.15 0.23", "O 87 (In4) 3.43 -0.23 -0.02", "Zn 48 (4 O) 3.48 -0.12 0.16", "In 4 (5 O, was 6 O) 3.50 0.27 0.37", "O 132 (InGaZn2) 3.52 0.22 -0.15", "O 155 (In2Zn2) 3.55 -0.52 -0.51", "O 73 (In2Ga2) 3.59 0.59 -0.34", "In 0 (5 O) 3.65 -0.16 0.15", "In 10 (6 O) 3.68 0.07 0.07", "O 100 (In4) 3.70 0.39 0.23", "Zn 42 (4 O) 3.81 0.06 0.03", "O 153 (In2Zn2) 3.82 -0.02 0.15"]}, "initial-state_shifts_in_r²SCAN_of_the_cell's_89_O_other_than_a_hydroxyl's": {"mean_change_from_the_perfect_film_of_the_11_within_4_Å_eV": -0.02, "greatest_eV": {"here": 0.81, "at_the_same_sites_in_the_perfect_film": 0.93}, "number_over_+0.8_eV": {"here": 1, "at_the_same_sites_in_the_perfect_film": 1}}, "rough_addition_to_the_shifts_beside_the_defect_if_it_were_alone,_with_no_background_or_free_carriers,_as_a_point_charge_in_the_film's_calculated_static_permittivity_eV": -0.2, "mean_seconds_for_one_hole_on_16_vCPUs,_with_the_last_two_starting_from_r²SCAN's_orbitals": {"the start in PBEsol": 262, "r²SCAN": 440, "LAK": 545, "HSE06": 3069}, "run_times": ["r²SCAN ground state, with core levels and field gradients, in VASP, 2 runs (162 to 163 atoms): 634 to 655 s each on 16 vCPUs (AMD EPYC, Intel Xeon).", "single points with a core hole in r²SCAN, then LAK, then HSE06, in VASP, 2 runs (163 atoms): 4,094 to 4,545 s each on 16 vCPUs (AMD EPYC).", "LAK ground state, with core levels and field gradients, in VASP (163 atoms): 579 s on 16 vCPUs (Intel Xeon).", "HSE06 ground state, with core levels and field gradients, in VASP (163 atoms): 2,026 s on 16 vCPUs (Intel Xeon)."]}